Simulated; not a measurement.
{"formula": "Na3ZnH5", "space_group": "I4/mcm", "property": "orbital make-up of the electronic states", "method": {"name": "r²SCAN, with Löwdin's projections of the states", "program": "our DFT code", "known_error": "In our tests on 61 crystals, our DFT code and VASP agreed within 0.05 eV on a centre and 1 point on a share nine times in ten, but another choice of orbitals often changes a share by 10 to 60% of itself, and typically moves a centre by 0.1 eV, or by 0.3 for an early metal's d and 0.7 for a metal's p."}, "notes": ["Our DFT code projects the states on free atoms' orbitals, made orthogonal by Löwdin's method, and our own script averages over energy, so counts and shares are approximate.", "A shell's centre is the mean energy of the middle 80% of its filled states, over all its element's atoms, and its marks are the means around their 10% and 90% points. Its count includes its share of the bonds, so a formally empty shell has one too.", "In our tests against measurement (in arXiv:1505.05245 and arXiv:2007.11150), r²SCAN put the d states of Zn and Cd 1.6 to 3.2 eV too high.", "Energies are from the valence-band top, and states are counted down to −12 eV, or −17 for Zn 3d. A shell may have gaps between its marks, so its centre is a mean and needn't be a level. Weight in a distant band can pull a mark far out, and the centre too.", "The shares of the highest filled and the lowest empty state are means over any states that are degenerate with them. Those within 0.3 eV can differ, since a flatter band nearby can outweigh that state.", "The remaining notes are on the crystal's structure and ground state.", "The gap in r²SCAN is typically 20 to 30% too narrow, by our tests."], "caution": "Some of these results are doubtful; see the notes after them.", "structure": {"cell": {"a": 6.613, "c": 10.088}, "sites": [["Na", "4a", 0, 0, 0.25], ["Na", "8h", 0.1811, 0.6811, 0], ["Zn", "4b", 0, 0.5, 0.25], ["H", "4c", 0, 0, 0], ["H", "16l", 0.1375, 0.6375, 0.3473]], "relaxed_in": "r²SCAN", "starting_structure": "a calculated one from the Alexandria database"}, "values": {"filled_shells": {"Zn 3d": {"electrons_per_atom": 10.0, "centre_eV": -5.93, "lower_mark_eV": -6.2, "upper_mark_eV": -5.0}, "H 1s": {"electrons_per_atom": 1.6, "centre_eV": -2.07, "lower_mark_eV": -5.9, "upper_mark_eV": -0.4}}, "shares_within_0.3_eV_of_the_valence_band_top_percent": {"H 1s": 89, "Zn 3d": 2, "the rest": 9}, "shares_within_0.3_eV_of_the_conduction_band_bottom_percent": {"H 1s": 4, "the rest": 96}, "shares_of_the_highest_filled_state_percent": {"H 1s": 93, "Zn 3d": 1, "the rest": 6}, "shares_of_the_lowest_empty_state_percent": {"H 1s": 1, "the rest": 99}}, "ground_state": {"method": "r²SCAN", "program": "our DFT code", "energy_above_hull_meV_per_atom": 8, "magnetic_order": "none"}, "notes_on_the_results": {"notes": ["The rest of the states lies in shells that aren't named, such as most elements' outer s, or in no orbital, as between the atoms. At the conduction-band bottom it is so large that the named shells are a poor description. Most metals' empty p shells aren't projected on, so their neighbours' counts and shares take in part of that weight."]}, "run_times": {"this_property": ["Our DFT code, r²SCAN single point with density of states (18 atoms, 5×5×5 k-mesh, 11×11×11 k-mesh for the density of states): 13 s on 16 vCPUs (Intel Xeon)."]}}